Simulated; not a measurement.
{"formula": "Tl2SeS", "space_group": "Fmmm", "property": "orbital make-up of the electronic states", "method": {"name": "r²SCAN+rVV10, with Löwdin's projections of the states", "program": "our DFT code", "known_error": "In our tests on 61 crystals, our DFT code and VASP agreed within 0.05 eV on a centre and 1 point on a share nine times in ten, but another choice of orbitals often changes a share by 10 to 60% of itself, and typically moves a centre by 0.1 eV, or by 0.3 for an early metal's d and 0.7 for a metal's p."}, "notes": ["Our DFT code projects the states on free atoms' orbitals, made orthogonal by Löwdin's method, and our own script averages over energy, so counts and shares are approximate.", "A shell's centre is the mean energy of the middle 80% of its filled states, over all its element's atoms, and its marks are the means around their 10% and 90% points. Its count includes its share of the bonds, so a formally empty shell has one too.", "Energies are from the valence-band top, and states are counted down to −17 eV. A shell may have gaps between its marks, so its centre is a mean and needn't be a level. Weight in a distant band can pull a mark far out, and the centre too.", "The shares of the highest filled and the lowest empty state are means over any states that are degenerate with them. Those within 0.3 eV can differ, since a flatter band nearby can outweigh that state.", "The rest of the states lies in shells that aren't named, such as most elements' outer s, or in no orbital, as between the atoms.", "These states are calculated without spin–orbit coupling, which would split Se 4p and Tl 6p."], "caution": "The crystal's structure or ground state is in some doubt; see the notes after the results.", "structure": {"cell": {"a": 6.95, "b": 11.234, "c": 11.111}, "sites": [["Tl", "8f", 0.25, 0.25, 0.25], ["Tl", "8g", 0.2453, 0, 0], ["Se", "8i", 0, 0, 0.3185], ["S", "8h", 0, 0.1724, 0]], "relaxed_in": "r²SCAN+rVV10", "starting_structure": "a calculated one from the Materials Project"}, "values": {"filled_shells": {"Tl 6s": {"electrons_per_atom": 1.5, "centre_eV": -5.47, "lower_mark_eV": -8.5, "upper_mark_eV": -1.9}, "Tl 6p": {"electrons_per_atom": 1.2, "centre_eV": null, "lower_mark_eV": null, "upper_mark_eV": -1.9}, "Se 4p": {"electrons_per_atom": 4.4, "centre_eV": -2.48, "lower_mark_eV": -5.9, "upper_mark_eV": -1.2}, "S 3p": {"electrons_per_atom": 4.6, "centre_eV": -2.51, "lower_mark_eV": -5.7, "upper_mark_eV": -1.3}}, "shares_within_0.3_eV_of_the_valence_band_top_percent": {"Se 4p": 49, "Tl 6s": 27, "S 3p": 21, "Tl 6p": 2, "the rest": 2}, "shares_within_0.3_eV_of_the_conduction_band_bottom_percent": {"Tl 6s": 36, "Se 4p": 22, "S 3p": 18, "Tl 6p": 18, "the rest": 6}, "shares_of_the_highest_filled_state_percent": {"Se 4p": 48, "Tl 6s": 28, "S 3p": 23, "the rest": 1}, "shares_of_the_lowest_empty_state_percent": {"Tl 6s": 37, "Se 4p": 23, "Tl 6p": 20, "S 3p": 13, "the rest": 7}}, "ground_state": {"method": "r²SCAN+rVV10", "program": "our DFT code", "energy_above_hull_meV_per_atom": 4, "magnetic_order": "none"}, "notes_on_the_results": {"notes": ["Part of Tl 6p lies far down, among the s bands, which pull its lower mark down to −13.6 eV, and can pull its centre too, which comes out at −5.47 eV, so neither is given as a value.", "The remaining notes are on the crystal's structure and ground state.", "In r²SCAN+rVV10, a gap as narrow as this crystal's is often half the real one, or less."]}, "run_times": {"this_property": ["Our DFT code, r²SCAN+rVV10 single point with density of states (8 atoms, 6×6×6 k-mesh, 11×11×11 k-mesh for the density of states): 18 s on 16 vCPUs (Intel Xeon)."]}}